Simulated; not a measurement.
{"formula": "TaPt6Zn", "space_group": "P4/mmm", "property": "optical response and colour of a metal", "method": {"name": "r²SCAN", "program": "dft", "known_error": "In our tests on 21 metals, its reflectance near 633 nm missed the measured one by 4 percentage points in the median, but by 19 to 28 in copper, TiN and AuAl₂, and in an earlier test by 38 in VN."}, "notes": ["The spectrum is that of independent particles, without local fields or spin–orbit coupling. The free electrons' damping isn't calculated, but taken as 0.1 eV. The transitions between bands are smeared by 0.1 eV, and their lifetimes, which would smooth peaks and dips, are left out.", "A reflectance is a flat surface's at normal incidence, and the colour is that of its mirror reflection in daylight. They and ε are means over polarisations. The film is free-standing and has that mean ε, and the sunlight is AM1.5G. The sphere is far smaller than the wavelength, and a value for a range is a mean over photon energy. The dip is the lowest clear local minimum from 390 to 750 nm, and its place is only rough.", "The lowest plasmon is taken as the first energy at which ε₁ rises through zero with an ε₂ under 2, or under 5 if that zero is sharp."], "structure": {"cell": {"a": 3.951, "c": 7.786}, "sites": [["Ta", "1a", 0, 0, 0], ["Pt", "1c", 0.5, 0.5, 0], ["Pt", "1d", 0.5, 0.5, 0.5], ["Pt", "4i", 0, 0.5, 0.2473], ["Zn", "1b", 0, 0, 0.5]], "relaxed_in": "r²SCAN", "starting_structure": "a calculated one from the Alexandria database"}, "values": {"unscreened_plasma_energy_of_free_electrons_eV": 3.46, "least_unscreened_plasma_energy_over_polarisations_eV": 3.4, "polarisation_of_plasmon_and_onset": "none, as they are those of the mean ε", "lowest_plasmon_eV": null, "interband_onset_eV": null, "reflectance_percent": {"450 nm": 66, "550 nm": 58, "633 nm": 56, "650 nm": 56}, "permittivity_at_633_nm": {"ε1": 11, "ε2": 29}, "dip_in_reflectance": {"wavelength_nm": 620, "reflectance_percent": 56}, "interband_ε2": {"0.5 eV": 13, "0.75 eV": 22, "1 eV": 39, "1.25 eV": 41, "1.5 eV": 41, "2 eV": 29, "3 eV": 23, "5 eV": 8.5}, "colour_CIELAB": {"L*": 81, "a*": 0, "b*": -6, "C*": 6}, "sunlight_absorbed_by_an_opaque_piece_percent": 40, "daylight_through_a_10_nm_film_percent": 12, "width_of_hyperbolic_range_eV": 0.0, "absorption_of_a_small_sphere_in_water_um2_per_um3": {"400 to 700 nm": 7.7, "700 to 1350 nm": 2.8}, "mean_interband_ε2_from_800_to_2500_nm": 33}, "ground_state": {"method": "r²SCAN", "program": "dft", "energy_above_hull_meV_per_atom": 0, "magnetic_order": "none"}, "notes_on_the_results": {"notes": ["The free electrons' plasma energy is 3.46 eV (3.5 across c and 3.4 along c). The mean ε₁ first rises through zero at 0.49 eV, but with an ε₂ of 23 that is too damped to count as a plasmon. The mean ε has no plasmon up to 24 eV.", "Up to 8 eV, the mean ε₂ of the transitions between bands has local peaks of 45 at 1.2 eV and 39 at 2.5 eV. It is already over 1 at 0.3 eV, the lowest energy that is looked at, so no onset is given.", "At 633 nm, depending on the polarisation, it reflects 58% across c and 52% along c, a contrast of 6 points.", "The absorption of a small sphere of it in water has no strong, clear peak between 0.5 and 5 eV, but rises to 61 μm² per μm³ by 5 eV. The sphere's plasmon needs ε₁ near −3.5 and a small ε₂.", "From 3.80 eV to 4.10 eV, ε₁ is negative for one polarisation and positive for another, and that is the widest of several such stretches. But to count as hyperbolic it has to be larger in size than ε₂ in both, and no such range is 0.05 eV wide. Within that stretch it comes nearest at 3.92 eV, where ε is −4.9 + 14i across c and 1.5 + 15i along c."]}, "run_times": {"this_property": ["r²SCAN single point with independent-particle optics (8 atoms, 486 k-points, 73 empty bands, k·p interpolation between the k-points): 22 min on 4 vCPUs (AMD EPYC)."]}}